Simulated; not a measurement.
{"step": "CH3CH(CH3)OH* → CH3CH(CH2)OH* + H*", "covered_by": "Me-amd*, 4 in the cell, or 2.5 a nm²", "abbreviations": {"Me-amd": "N,N'-dimethylacetamidinate, C4H9N2"}, "face": "Rh(111)", "about": "Part of a network of reactions for the thermal atomic layer deposition of Rh on itself. The slab was cut from the crystal at rev-vdW-DF2's lattice (a = 3.811 Å), and is 6.6 Å thick, with its lowest 50% of atoms held. In rev-vdW-DF2's tests of this slab with Cl, CO and an adatom, a finer k-mesh than the energies' moved an energy of adsorption by up to 0.01 eV (0.6%), a wider cell (where the site was the same) by 0.04 eV (2.1%), and more held layers by 0.06 eV (3.0%), where the percentages are of those energies' mean size. The clean slab has no moment in rev-vdW-DF2, but r²SCAN+rVV10 has a magnetic state that is 3 meV an atom lower, which isn't used.", "method": "Plane-wave PAW DFT in our DFT code. rev-vdW-DF2 made the structures and vibrations, from starts that learned potentials proposed, and r²SCAN+rVV10, optB88-vdW and RPBE are single points on those structures. optB88-vdW is close kin to rev-vdW-DF2, so their agreement shows little. RPBE has no dispersion, so it binds large fragments too weakly, to the slab and to each other. A star marks what is adsorbed. Energies are electronic, with no zero-point energy unless they say so. PET-MAD ran with D3 dispersion. The slab is Rh100, with its lowest 50 atoms held, in a cell of 1.57 nm² by 25 Å, with a dipole correction. Its k-mesh is 2×2 shifted for structures and 3×3 for energies, which are extrapolated from a Gaussian smearing of 0.2 eV. Each energy had a search for lower electronic states. rev-vdW-DF2's also tested for a magnet, and the other methods have spin only where it found one. In a bond or a structure the slab's atoms are marked (s) and the layer's (l), and z is from the slab's highest atom under the layer alone. Atoms count as bonded within 1.22 times the sum of their covalent radii plus 0.1 Å, and hollows of different stacking aren't told apart. Wavenumbers are with the slab held still, so by the reduced mass the stretch of a bond to one of its atoms is too low, by up to about half where that atom is much the lighter. The layer is held still too, so the stretch of a heavy atom's bond to one of its light atoms can be several times too low. The layer's copies are spectators, and whatever the equation names is added to them. Every structure has that same count, which stay whole on the slab but are arranged anew, and its energy is taken against the layer alone, as its own search arranged it, which needn't be the lowest way. What is added can squeeze the spectators into the rest of a small cell, which can cost more than on a wide face at this coverage. Only a metal atom that is added, bare or in a complex, may bond to spectators, and not if one of its ligands is their like. Any other bond to one counts as another species, and so as another step. Whether such a layer would form, or last at a process's temperature, isn't tested here. Each reactant and product is at its lowest found, in a cell of its own with the whole layer.", "the_layer_alone_in_rev-vdW-DF2": {"copies_by_their_bonds": {"N to 1 Rh (×2)": 4}}, "search": "The learned potential PET-MAD began 18 scans and 40 guesses with the bonds half made, tried tops in 64 further arrangements of the spectators, and refined the lowest. DFT tried 3 of its lowest paths, and a lower one may exist. Moves between sites, of the spectators too, are taken to be faster than the step.", "known_errors": ["Against 15 barriers of small molecules on Ru, Rh, Ir and NiAl, derived from measurements (three are those of functionals that match molecular beams, one of them RPBE), the mean absolute error was 0.41 eV (46% of the mean size) in rev-vdW-DF2, 0.50 (55%) in r²SCAN+rVV10, 0.35 (39%) in optB88-vdW and 0.16 (18%) in RPBE. On average rev-vdW-DF2 put the 7 from the gas 0.56 eV (77%) too low, the 5 splittings on the surface 0.29 eV (31%) too low and the 3 recombinations 0.28 eV (22%) too high. In rev-vdW-DF2, 29 differences between them of over 0.2 eV (0.87 on average) were 58% off, and 86% had the right sign. So rev-vdW-DF2 missed our pass mark (0.2 eV and 25%, with differences under 50% off and 85% right in sign). RPBE met it. Trends between faces are barely tested. No measured case had a halogen, a precursor or a large ligand, or was on Mo or a silicide.", "That check is of clean faces. Among spectators only two values were checked, water's binding among O on Ru and CO's barrier to burning among O on Rh (with 0.44 of a layer, against the measured 0.5), and the mean absolute error was 0.18 eV (20% of the mean size) in rev-vdW-DF2, 0.33 (37%) in r²SCAN+rVV10, 0.18 (21%) in optB88-vdW and 0.27 (30%) in RPBE. These are too few for a pass.", "A lower arrangement may exist. A fragment that is no step's reactant has seldom had such a start.", "Of 161 random states and tops on covered faces, a search twice as long from another seed found one lower by over 0.1 eV for 29 (18%), by 1.12 eV at most, and only a higher one for 25. It found one for 1 of the 2 that had none.", "In 14 random cases with no spin in the narrower cells, VASP's r²SCAN+rVV10 gave the saddles' heights over their two ends within 0.008 eV of this program's on average (1.0% of their mean size), and 0.04 eV at worst."], "outcome": "The top is a saddle that was converged on DFT's forces, with a negative curvature along its mode. DFT relaxations from its two sides gave the structures before and after it. Those could stop at 0.05 eV/Å, so either may be a shelf and no true minimum.", "top_above_the_reactants_eV": {"covered": {"rev-vdW-DF2": 0.79, "r²SCAN+rVV10": 0.72, "optB88-vdW": 0.91, "RPBE": 1.28, "range": "0.56 eV, 61% of their mean size (0.19 eV without RPBE)"}, "clean": {"rev-vdW-DF2": 0.68, "r²SCAN+rVV10": 0.63, "optB88-vdW": 0.78, "RPBE": 0.92}}, "top_above_the_free_molecule_eV": {"covered": {"rev-vdW-DF2": -0.04, "r²SCAN+rVV10": -0.22, "optB88-vdW": -0.1, "RPBE": 1.65, "range": "1.87 eV, 372% of their mean size (0.18 eV without RPBE)", "signs": "differ, but only by RPBE's"}, "clean": {"rev-vdW-DF2": -0.15, "r²SCAN+rVV10": -0.4, "optB88-vdW": -0.11, "RPBE": 0.98}}, "rise_of_the_top_from_the_clean_face_eV": {"rev-vdW-DF2": 0.11, "r²SCAN+rVV10": 0.18, "optB88-vdW": 0.02, "RPBE": 0.67, "range": "0.65 eV, 265% of their mean size (0.16 eV without RPBE)", "signs": "too near zero to tell"}, "rates": {"about": "By transition-state theory, at kT/h over the highest in free energy of the top and the two sides, with no tunnelling, diffusion or count of equivalent paths. Where two fragments meet, a constant is per site, and is to be multiplied by both coverages. The adsorbate's atoms vibrate harmonically on a rigid slab, with imaginary modes and those under 50 cm⁻¹ raised to that, which understates the entropy of what is loosely bound. They leave out the layer's own vibrations and the entropy of its arrangements. The products apart have no energy here, so no rise to them is counted.", "°C": [200, 300, 400], "forward": {"rev-vdW-DF2_zero_point_change_to_the_top_eV": -0.18, "rev-vdW-DF2_prefactor_over_the_top_at_300_°C_per_s": "6.8e+11", "log10_rate_constant_per_s": {"rev-vdW-DF2": [5.3, 6.4, 7.3], "r²SCAN+rVV10": [6.1, 7.1, 7.8], "optB88-vdW": [4.0, 5.4, 6.4], "RPBE": [0.1, 2.2, 3.6], "range": [6.0, 4.9, 4.2], "range_without_RPBE": [2.1, 1.7, 1.4]}}, "from_the_gas": {"about": "Of an ideal gas that is trapped at every collision, and then either leaves or takes this step, on 15 sites a nm². It assumes a free way to where the path begins, which may be a ready hole in the layer, so the real chance may be orders of magnitude lower.", "collisions_per_site_and_s_at_10_Pa": [10000.0, 9500.0, 8700.0], "log10_chance_per_collision_if_the_way_in_is_free": {"rev-vdW-DF2": [-2.8, -3.1, -3.2], "r²SCAN+rVV10": [-0.9, -1.5, -1.8], "optB88-vdW": [-2.2, -2.5, -2.7], "RPBE": [-20.8, -17.9, -15.8], "range": [19.9, 16.4, 14.0], "range_without_RPBE": [1.9, 1.6, 1.4]}}}, "in_rev-vdW-DF2": {"apart": {"CH3CH(CH3)OH*": "no bond to the slab", "H*": "H to 3 Rh"}, "along_the_path": {"before": {"eV_against_the_top_on_the_structures_mesh": -0.81, "parting_C1–H3_Å": 1.11, "bonded": "no bond to the slab"}, "top": {"eV_against_the_top_on_the_structures_mesh": 0.0, "parting_C1–H3_Å": 1.56, "bonded": "C to 1 Rh; H to 2 Rh"}, "after": {"eV_against_the_top_on_the_structures_mesh": -0.39, "parting_C1–H3_Å": 2.41, "bonded": "C to 1 Rh; H to 3 Rh"}}, "at_the_top": {"bonds_to_the_slab_Å": {"C1–Rh(s)": [2.26], "H3–Rh(s)": [1.7, 1.9]}, "own_bonds_Å": {"C1–C5": 1.52, "C5–C7": 1.53, "C5–O11": 1.43}, "bader_charge_e": -0.14, "bader_charges_e": {"C1": -0.14, "C5": 0.51, "C7": 0.03, "O11": -1.07}, "work_function_eV": {"the_layer_alone": 3.09, "with_it": 3.23}, "wavenumbers_cm-1": "783i 78 80 109 138 189 238 269 383 422 452 461 542 755 835 915 953 1010 1066 1102 1122 1234 1291 1322 1344 1374 1424 1439 1506 2725 2928 2960 2994 3015 3032 3211", "to_the_nearest_spectators_Å": ["H10–H(l) 2.27", "H4–N(l) 2.31", "O11–H(l) 2.42"], "structure_Å": "C1 0.00 0.00 2.26; H2 -0.88 0.39 2.78; H3 -0.89 -0.58 1.12; H4 0.81 0.73 2.31; C5 0.46 -1.32 2.87; H6 1.27 -1.75 2.22; C7 1.03 -1.08 4.26; H8 1.92 -0.44 4.22; H9 0.27 -0.59 4.90; H10 1.29 -2.04 4.73; O11 -0.58 -2.29 3.01; H12 -0.84 -2.57 2.10; Rh(s) -0.03 0.40 0.04; Rh(s) -1.41 -1.91 -0.14; H(l) 3.39 -2.91 4.81; N(l) 1.19 3.00 2.03; H(l) -2.71 -1.15 3.26"}}, "notes": ["CH3CH(CH3)OH* is bound differently on the clean face (O to 1 Rh), so the two faces' values are of unlike states.", "Some of the clean face's values are from a cell of another width.", "In RPBE the reactant lies above the free molecule at this structure, so barriers and rates from that state mean little there."], "doubts": ["The barrier to getting through the layer from the gas has no estimate here, and may be what limits this step."], "run_times": ["a search for a fragment's layers with the learned potential PET-MAD (220 atoms): 6,507 s on 16 vCPUs (AMD EPYC).", "anneals by molecular dynamics, and relaxations with a learned potential, and not DFT (160 atoms): 91 s on one shared H100.", "relaxations with a learned potential, and not DFT (160 atoms): 2 s on one shared H100.", "rev-vdW-DF2 relaxation of a slab in our DFT code, 4 runs (160 atoms): 304 to 665 s each on 16 vCPUs (AMD EPYC).", "rev-vdW-DF2 single point on a slab in our DFT code, with a search for lower electronic states, 3 runs (160 to 172 atoms): 145 to 1,406 s each on 16 vCPUs (AMD EPYC, Intel Xeon).", "a search for a fragment's poses with the learned potential PET-MAD (112 atoms): 1,099 s on 16 vCPUs (AMD EPYC).", "a search for a step's saddles with the learned potential PET-MAD, 2 runs (112 to 172 atoms): 1,062 to 1,854 s each on 16 vCPUs (AMD EPYC, Intel Xeon).", "a search for a fragment's poses among spectators with the learned potential PET-MAD (172 atoms): 985 s on 16 vCPUs (AMD EPYC).", "rev-vdW-DF2 search for a saddle and its ends in our DFT code, with the learned potential PET-MAD choosing the steps (172 atoms): 2,747 s on 16 vCPUs (Intel Xeon).", "r²SCAN+rVV10 single point on a slab in our DFT code, with a search for lower electronic states, 2 runs (160 to 172 atoms): 426 to 480 s each on 16 vCPUs (AMD EPYC).", "optB88-vdW single point on a slab in our DFT code, with a search for lower electronic states, 2 runs (160 to 172 atoms): 123 to 224 s each on 16 vCPUs (AMD EPYC, Intel Xeon).", "RPBE single point on a slab in our DFT code, with a search for lower electronic states, 2 runs (160 to 172 atoms): 94 to 175 s each on 16 vCPUs (AMD EPYC).", "rev-vdW-DF2 force constants of an adsorbate by finite differences in our DFT code, 2 runs (172 atoms): 1,238 to 1,649 s each on 16 vCPUs (AMD EPYC, Intel Xeon)."]}